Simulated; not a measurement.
{"formula": "Sr2GaTiS5", "space_group": "Cmc2_1", "property": "altermagnetism and spin splitting", "method": {"name": "r²SCAN", "program": "dft", "known_error": "Its classing of a given order agreed with a second analysis for all 137 antiferromagnets in our tests, and r²SCAN overstated the largest splitting by 40% in the one metal that we set against photoemission (Yang et al., arXiv:2405.12575)."}, "notes": ["These values belong to the calculated collinear order, which may well not be the real one, and another order would have others.", "The remaining notes are on the crystal's structure and ground state.", "r²SCAN can choose the wrong magnetic order, or give one to a crystal that really has none."], "caution": "Some of these results are doubtful; see the notes after them.", "structure": {"cell": {"a": 3.86, "b": 17.208, "c": 12.13}, "sites": [["Sr", "4a", 0, 0.1195, 0], ["Sr", "4a", 0, 0.1333, 0.3757], ["Ga", "4a", 0, 0.4387, 0.2493], ["Ti", "4a", 0, 0.2136, 0.6626], ["S", "4a", 0, 0.0539, 0.6434], ["S", "4a", 0, 0.2921, 0.0325], ["S", "4a", 0, 0.3106, 0.3075], ["S", "4a", 0, 0.3495, 0.6829], ["S", "4a", 0, 0.5013, 0.4089]], "relaxed_in": "r²SCAN", "starting_structure": "a calculated one from the Alexandria database"}, "values": {"is_altermagnet": true, "largest_spin_moment_within_a_sphere_μB": 0.79, "wave_type": "d", "mean_splitting_in_the_top_1_eV_of_filled_states_eV": 0.001, "mean_splitting_in_the_bottom_1_eV_of_empty_states_eV": 0.006, "largest_splitting_in_those_filled_states_eV": 0.01, "is_clearly_below_other_sorts_of_order": false, "best_other_order_less_best_altermagnet_meV_per_magnetic_atom": 0.0}, "ground_state": {"method": "r²SCAN", "program": "dft", "energy_above_hull_meV_per_atom": 42, "magnetic_order": "antiferromagnetic"}, "notes_on_the_results": {"notes": ["In the calculated order, spins are parallel out to 3.86 Å, and opposed in all of the Ti–Ti pairs at 6.49 Å and in none at 7.72 Å. The real crystal's pattern can be another.", "It is an altermagnet, of d-wave type. No translation or inversion takes one spin's atoms to the other's, but a twofold screw rotation does. So the two spins' bands are split, with a sign that changes across two surfaces through Γ. Of the orders that were searched, the best that isn't an altermagnet lies within 1 meV per Ti of it, which is too close to rank. That compares the best order of each sort on the structure and k-points of the search's rougher runs, and so leaves out what each gains by relaxing. The two oppose about the same shares of the near pairs of spins, so a list of orders by those shares may show them as one. An order that alternates from cell to cell is no altermagnet. For each of the 5 distinct ways to double the cell, the one that is most like this order was also run, with no atom moved from this order's own relaxed structure. The lowest of those, which alternates across the (010) planes, lies within 1 meV per Ti of it, which is too close to rank. The energy that is given for the best other order counts the lowest of the doubled cells too.", "The splittings leave out spin–orbit coupling, and are between each band and the same band of the other spin at its k-point. A mean splitting is over a mesh of 251 k-points that is skewed to keep off the planes where symmetry allows no splitting. The largest splitting found in the top 1 eV of the filled states is 0.010 eV, between −0.49 and −0.48 eV from the valence top, at a point near k = (0, 0.33, 0.25). Bands are paired in order of energy, which understates a splitting where they cross. Here k is in the reciprocal axes of the conventional cell.", "The remaining notes are on the crystal's structure and ground state.", "Without a U, the gap in r²SCAN of a compound with moments on an open d shell can be several times too narrow."]}, "run_times": {"this_property": ["r²SCAN single point with band energies (18 atoms, 144 k-points, bands at 125 k-points, spin-polarised): 98 s on 16 vCPUs (AMD EPYC).", "r²SCAN single point, 6 runs (spin-polarised): from 27 s (18 atoms, 80 k-points) to 1.7 min (36 atoms, 40 k-points) on 16 vCPUs (AMD EPYC), summing to 7.0 min.", "Together these used 2.3 vCPU-hours."]}}